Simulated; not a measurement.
{"formula": "MgIrGa2", "space_group": "P2_1/c", "property": "barrier to an atom's migration", "of": {"atom": "Mg", "mechanism": "vacancy", "path": "the easiest"}, "method": {"name": "r²SCAN in a supercell, on paths from nudged elastic bands in the learned potential PET-MAD", "program": "The DFT code, with UPET 0.3.1 and ASE 3.30 for the paths", "known_error": ""}, "notes": ["The barrier is the least energy, above the lowest form of one isolated vacancy, at which the hops that were found join into an endless path. The energy to make the vacancy, its binding to other defects, and zero-point motion are left out.", "The supercell has 64 atoms and repeats every 10.5 Å, with the crystal's lattice held. The supercell is neutral, but its vacancy may pass charge to the crystal's bands, and a real one may be charged.", "The potential's own figures and the size corrections come from structures that the learned potential PET-MAD relaxed and DFT didn't. The potential was trained on r²SCAN.", "Each energy has its own size correction, for the strain between the defect and its periodic copies, which the potential finds in a cell of 320 atoms.", "For such a defect a potential can be much farther from DFT than for a simple ion in a salt.", "The search follows a limited number of forms and hops, and can miss a lower path.", "Fixed settings of the search for hops, unless a run says otherwise: BFGS relaxes the defect's forms to 0.015 eV/Å or for 150 steps, whichever comes first. Each hop is first relaxed halfway along, in up to 5 of the roomiest ways past the atoms in between. Only hops that may bear on a barrier, and a few more, get a band, by one of those ways. Another way gets one only if its middle lies below that band's top, so a lower way can be missed. A band starts with 5 to 9 images between its ends, and has springs of 1 eV/Å² and the improved tangent. FIRE moves it to 0.3 eV/Å or for 25 steps, and then, with its top image climbing and looser limits for the others, to 0.04 eV/Å or for 80 steps. A band that passes a resting place is split there. A top image that hasn't settled is then moved on its own, by BFGS. A hop is given up if its ends relax to other places, if over 0.12 eV/Å is left on its top image, or if an atom jumps over 2.2 Å between images. In a larger cell BFGS relaxes each form and saddle to 0.01 eV/Å or for 110 steps, with a saddle kept from moving along its unstable mode, or along its band if none is found. It counts as lost there if its fastest atom's distance to one of its 4 nearest neighbours changes by over 0.3 Å. Any band still running 120 minutes into the search is stopped, and so is any relaxation at 180 minutes.", "Fixed settings of the denser bands in PET-MAD: up to 12 hops that still have no saddle, and may decide the easiest path or the barrier that was asked for, get such bands from two starts, and keep the lower. Those have 7 to 35 images between their ends, whatever number the run has set, and springs of 5 eV/Å². FIRE moves them whole for up to 250 steps, and only then do their top images climb, by BFGS. They are given up 220 minutes into the search, and in this potential the search's other two limits on time are 180 minutes longer than usual.", "Fixed settings of DFT's correction of a hop: it takes up to 10 quasi-Newton steps, which start from the potential's force constants and move no atom over 0.2 Å. They end once the next is predicted to change the energy by under 0.02 eV, or 0.06 after the last that is allowed, and that change is added. A saddle whose first forces reach 0.15 eV/Å (rms) is also tested by a step off it, if any step is left.", "The values leave out spin–orbit coupling.", "The remaining notes are on the crystal's structure and ground state.", "In an intermetallic compound, boride, carbide or silicide of a transition metal, the gap in r²SCAN can be too wide as well as too narrow."], "caution": "The crystal's structure or ground state is in some doubt; see the notes after the results.", "structure": {"cell": {"a": 5.228, "b": 7.523, "c": 8.189, "beta": 125.07}, "sites": [["Mg", "4e", 0.1939, 0.0487, 0.3057], ["Ir", "4e", 0.2903, 0.1029, 0.6965], ["Ga", "4e", 0.2209, 0.7234, 0.0835], ["Ga", "4e", 0.3731, 0.1359, 0.0324]], "relaxed_in": "r²SCAN", "starting_structure": "a guess, made by putting other elements into another crystal's structure, and relaxing or resizing it with learned potentials"}, "values": {"barrier_eV": 1.92, "path_crosses_the_crystal": "in the (1 0 −2) plane", "hops_calculated_in_DFT": [{"between": "two Mg sites", "length_Å": 4.12, "saddle_above_the_lowest_form_eV": 1.92}], "neighbours_of_the_moving_atom": {"at_the_limiting_saddle": "4 Ga at 2.55 to 2.65 Å and 3 Ir at 2.65 to 3.09 Å", "nearest_other_atom_there": "Mg at 3.26 Å", "nearest_Ga_there_had_they_not_moved": "1.89 to 2.49 Å", "nearest_Ga_when_it_is_on_its_lattice_site": "8 at 2.82 to 3.14 Å"}, "size_correction_in_the_barrier_eV": -0.02, "by_the_learned_potential_alone": {"barrier_eV": 1.8, "energies_along_the_limiting_hop_without_size_correction_eV": [0.0, 0.43, 1.19, 1.69, 1.82, 1.61, 1.06, 0.39, 0.01], "limiting_hop_bows_by_Å": 0.6}}, "ground_state": {"method": "r²SCAN", "program": "dft", "energy_above_hull_meV_per_atom": 0, "magnetic_order": "none"}, "notes_on_the_results": {"notes": ["The path that was followed crosses the crystal along b. With other hops, which only the potential followed here and puts no higher than the limiting one, a path crosses the crystal in the (1 0 −2) plane.", "The vacancy and the saddle were both started with a spin, and ended with none.", "On the potential's vacancy and saddle, r²SCAN found forces of 0.12 eV/Å (rms). Relaxing them in r²SCAN moved atoms by up to 0.07 Å. That took 1 step for the vacancy and 1 step for the saddle.", "Of 10 candidate hops, the potential has a finished band for 7. With no correction for the cell's size, it has the limiting hop's top at 1.82 eV. The lowest hops that this calculation left to the potential are one of 3.03 Å, with its top at 0.62 eV; one of 4.25 Å, at 2.48 eV; one of 5.23 Å along a, at 2.58 eV. Those with no finished band include one of 5.09 Å in the bc plane, whose roughly relaxed middle lies at 3.12 eV.", "Joining hops into one network in all three directions takes 2.58 eV, by a calculation that rests partly on structures which only the potential relaxed.", "In the supercell the potential has 1.82 eV for the saddle that limits its own easiest path, and on the same structures, with no atom moved, a second potential, PET-OMat, has 1.78 eV.", "The remaining notes are on the crystal's structure and ground state.", "Learned potentials relaxed some other structures of this formula and put them higher, and DFT didn't calculate them, so one may still be lower."]}, "run_times": {"this_property": ["The learned potential PET-MAD, relaxations and nudged elastic bands for a vacancy's hops, then single points of the smaller cell in PET-OMat (63 atoms, at least 7 paths, minima and saddles relaxed again with 319 atoms): 56 min on 16 vCPUs (Intel Xeon).", "The learned potential PET-MAD, finite-difference Hessian to precondition DFT's steps, 2 runs (63 atoms): 65 to 68 s each on 4 vCPUs (AMD EPYC).", "r²SCAN single point, 4 runs (63 atoms, 4 k-points, spin-polarised): 27 to 37 s each on 16 vCPUs (AMD EPYC), summing to 2.2 min.", "Together these used 16 vCPU-hours."]}}